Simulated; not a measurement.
{"formula": "Ba2Pd4Ge3Bi", "space_group": "P-4m2", "property": "optical response and colour of a metal", "method": {"name": "r²SCAN", "program": "dft", "known_error": "In our tests on 21 metals, its reflectance near 633 nm missed the measured one by 4 percentage points in the median, but by 19 to 28 in copper, TiN and AuAl₂, and in an earlier test by 38 in VN."}, "notes": ["The spectrum is that of independent particles, without local fields or spin–orbit coupling. The free electrons' damping isn't calculated, but taken as 0.1 eV. The transitions between bands are smeared by 0.1 eV, and their lifetimes, which would smooth peaks and dips, are left out.", "A reflectance is a flat surface's at normal incidence, and the colour is that of its mirror reflection in daylight. They and ε are means over polarisations. The film is free-standing and has that mean ε, and the sunlight is AM1.5G. The sphere is far smaller than the wavelength, and a value for a range is a mean over photon energy. The dip is the lowest clear local minimum from 390 to 750 nm, and its place is only rough.", "The lowest plasmon is taken as the first energy at which ε₁ rises through zero with an ε₂ under 2, or under 5 if that zero is sharp. The strongest peak of energy loss can lie far higher. Over 8 eV ε₁ often grazes zero, so the plasmon can be many eV wide, and another zero could have counted. Its energy hasn't been tested against measurement."], "structure": {"cell": {"a": 4.651, "c": 10.345}, "sites": [["Ba", "2g", 0, 0.5, 0.2433], ["Pd", "1a", 0, 0, 0], ["Pd", "1b", 0.5, 0.5, 0], ["Pd", "2g", 0, 0.5, 0.6455], ["Ge", "1c", 0.5, 0.5, 0.5], ["Ge", "2g", 0, 0.5, 0.8937], ["Bi", "1d", 0, 0, 0.5]], "relaxed_in": "r²SCAN", "starting_structure": "a calculated one from the Alexandria database"}, "values": {"unscreened_plasma_energy_of_free_electrons_eV": 3.96, "least_unscreened_plasma_energy_over_polarisations_eV": 2.47, "polarisation_of_plasmon_and_onset": "across c", "lowest_plasmon_eV": 11.71, "interband_onset_eV": null, "reflectance_percent": {"450 nm": 32, "550 nm": 58, "633 nm": 66, "650 nm": 66}, "permittivity_at_633_nm": {"ε1": -9.8, "ε2": 14}, "dip_in_reflectance": {"wavelength_nm": 450, "reflectance_percent": 32}, "interband_ε2": {"0.5 eV": 53, "0.75 eV": 47, "1 eV": 34, "1.25 eV": 27, "1.5 eV": 20, "2 eV": 12, "3 eV": 7.2, "5 eV": 7.8}, "plasmonic_quality_−ε1/ε2_at_633_nm": 0.72, "colour_CIELAB": {"L*": 80, "a*": 0, "b*": 24, "C*": 24}, "sunlight_absorbed_by_an_opaque_piece_percent": 39, "daylight_through_a_10_nm_film_percent": 43, "width_of_hyperbolic_range_eV": 0.0, "absorption_of_a_small_sphere_in_water_um2_per_um3": {"400 to 700 nm": 29, "700 to 1350 nm": 5.2}, "mean_interband_ε2_from_800_to_2500_nm": 35}, "ground_state": {"method": "r²SCAN", "program": "dft", "energy_above_hull_meV_per_atom": 79, "magnetic_order": "none"}, "notes_on_the_results": {"notes": ["The free electrons' plasma energy is 3.96 eV (4.5 across c and 2.5 along c). The plasmon is given for light polarised across c, where the crystal conducts best. That polarisation's ε₁ first rises through zero at 2.65 eV, but with an ε₂ of 5.6 that is too damped to count as a plasmon. The lowest zero that is sharp, or has little loss, is the plasmon at 11.71 eV.", "Up to 8 eV, the mean ε₂ of the transitions between bands has a local peak of 7.8 at 4.2 eV. For light polarised across c, the ε₂ of the transitions between bands is already over 1 at 0.3 eV, the lowest energy that is looked at, so no onset is given. A clear window, in which it stays under 1 just above the plasmon, is looked for only where the plasmon lies under 5 eV.", "Between 0.5 and 5 eV, a small sphere of it in water absorbs with its most prominent peak at 2.59 eV, where its cross-section for each volume is 44 μm² per μm³ and ε is −2.9 + 5.6i for the polarisation that absorbs most. By 5 eV that cross-section has risen further, to 56. The sphere's plasmon needs ε₁ near −3.5 and a small ε₂.", "From 0.51 eV to 1.27 eV, ε₁ is negative for one polarisation and positive for another, and that is the widest of several such stretches. But to count as hyperbolic it has to be larger in size than ε₂ in both, and no such range is 0.05 eV wide. Within that stretch it comes nearest at 0.86 eV, where ε is −35 + 54i across c and 20 + 32i along c."]}, "run_times": {"this_property": ["r²SCAN single point with independent-particle optics (10 atoms, 294 k-points, 147-point k-mesh for the optics, 172 bands, k·p interpolation between the k-points): 97 s on 4 vCPUs (AMD EPYC)."]}}